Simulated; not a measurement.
{"series": "Adatoms on W(110) with Ta in a quarter of its top layer", "what_changes": "the adatom", "about": "These values are gathered from the members' own records, and the series may have further members that aren't given here. A pair of members is compared in the methods that have both. The methods disagree on it if two put it in opposite orders, each by more than any stated margin, and it's otherwise too close to tell if one is within that margin. Signs are counted likewise. A percentage is null where the mean size is within the margin. Agreement between methods doesn't show that they're right.", "quantities": [{"quantity": "barrier for hopping, in the easiest direction, in eV", "methods_and_checks": ["Plane-wave PAW in the DFT code. Sites and paths were searched on a learned potential that was corrected to each member's first method, and were converged in every semilocal one, while any hybrid's values are single points. A barrier for hopping is the highest saddle on the lowest route that was found from the adatom's lowest site to a copy of it, less that site's energy. On flat faces, mostly of metals, r²SCAN+rVV10's barriers have a median error of 26% against 87 measurements, which misses our mark of 20%. No strained, capped, alloyed or partly covered metal was among them."], "members": [{"member": "Cu", "r²SCAN+rVV10": 0.495, "PBEsol": 0.495, "RPBE": 0.404}, {"member": "Mo", "r²SCAN+rVV10": 1.394, "PBEsol": 1.375, "RPBE": 1.326}, {"member": "Ru", "r²SCAN+rVV10": 1.205, "PBEsol": 1.189, "RPBE": 1.122}, {"member": "W", "r²SCAN+rVV10": 1.61, "PBEsol": 1.582, "RPBE": 1.533}], "agreement": {"margin": 0.02, "all methods": {"on_each_member's_sign": {"agree": 4, "disagree": 0}, "on_each_pair's_order": {"agree": 6, "disagree": 0}}, "PBEsol against r²SCAN+rVV10": {"on_each_member's_sign": {"agree": 4, "disagree": 0}, "on_each_pair's_order": {"agree": 6, "disagree": 0}, "mean_difference": -0.0157, "mean_absolute_difference_as_percent_of_the_mean_size": 1.3, "mean_absolute_difference_in_changes_between_members_as_percent_of_their_mean_size": 2.5}, "RPBE against r²SCAN+rVV10": {"on_each_member's_sign": {"agree": 4, "disagree": 0}, "on_each_pair's_order": {"agree": 6, "disagree": 0}, "mean_difference": -0.0797, "mean_absolute_difference_as_percent_of_the_mean_size": 6.8, "mean_absolute_difference_in_changes_between_members_as_percent_of_their_mean_size": 2.1}}}, {"quantity": "adsorption energy, in eV", "methods_and_checks": ["Plane-wave PAW in the DFT code. Sites and paths were searched on a learned potential that was corrected to each member's first method, and were converged in every semilocal one, while any hybrid's values are single points. An adsorption energy is from the clean slab and the free atom, and is negative where the atom binds. Against 26 measured adsorption energies of metal atoms, nearly all on metals, r²SCAN+rVV10's median error is 26% (0.53 eV; always guessing the measured median gives 15%), and it binds too strongly in 21. That misses our mark of 10%."], "members": [{"member": "Cu", "r²SCAN+rVV10": -3.98, "PBEsol": -3.932, "RPBE": -3.139}, {"member": "Mo", "r²SCAN+rVV10": -5.297, "PBEsol": -6.273, "RPBE": -5.128}, {"member": "Ru", "r²SCAN+rVV10": -6.734, "PBEsol": -7.647, "RPBE": -6.266}, {"member": "W", "r²SCAN+rVV10": -6.952, "PBEsol": -7.693, "RPBE": -6.515}], "agreement": {"margin": 0.02, "all methods": {"on_each_member's_sign": {"agree": 4, "disagree": 0}, "on_each_pair's_order": {"agree": 6, "disagree": 0}}, "PBEsol against r²SCAN+rVV10": {"on_each_member's_sign": {"agree": 4, "disagree": 0}, "on_each_pair's_order": {"agree": 6, "disagree": 0}, "mean_difference": -0.645, "mean_absolute_difference_as_percent_of_the_mean_size": 11.7, "mean_absolute_difference_in_changes_between_members_as_percent_of_their_mean_size": 31.3}, "RPBE against r²SCAN+rVV10": {"on_each_member's_sign": {"agree": 4, "disagree": 0}, "on_each_pair's_order": {"agree": 6, "disagree": 0}, "mean_difference": 0.479, "mean_absolute_difference_as_percent_of_the_mean_size": 8.3, "mean_absolute_difference_in_changes_between_members_as_percent_of_their_mean_size": 19.8}}}]}